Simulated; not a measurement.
{"formula": "GdTe", "space_group": "Fm-3m", "property": "surface energy and work function", "of": {"face": "(1 1 1)", "terminations": ["Gd, with Te at 1.79 Å beneath it as cut", "Te, with Gd at 1.79 Å beneath it as cut"]}, "method": {"name": "r²SCAN+rVV10 on a slab", "program": "dft", "known_error": "In our r²SCAN tests on four faces of Fe and Ni, work functions were 0.25 to 1.0 eV too low, and Fe's mean surface energy matched measurement; other magnets' are untested."}, "notes": ["The slab was started in the crystal's magnetic order, and no other was tried at the face.", "The surface stress is rough: in our test on one face of a metal, it went from 0.8 to 1.9 N/m with the mesh and the thickness.", "The moments are sizes, for each element's outermost atoms, however deep those lie. Each is within a sphere whose radius is about 0.4 of its atom's shortest bond, so a change in that bond at the face changes the value by that alone.", "The cut breaks 18.1 Gd–Te (3.10 Å) bonds per nm², for the two new faces together.", "The slab's two sides differ, so its energy and stress are their means, and any pair of numbers is in the order of the terminations.", "The values leave out spin–orbit coupling.", "The remaining notes are on the crystal's structure and ground state.", "A real form can lie above another if it is made at high pressure or temperature. DFT can also misrank two forms, as r²SCAN puts rutile above anatase, and hcp Co above bcc."], "caution": "The crystal's structure or ground state is in some doubt; see the notes after the results.", "structure": {"cell": {"a": 6.193}, "sites": [["Gd", "4a", 0, 0, 0], ["Te", "4b", 0.5, 0.5, 0.5]], "relaxed_in": "r²SCAN+rVV10", "starting_structure": "a calculated one from the Materials Project", "slab": {"atoms": 8, "thickness_A": 14.3, "surface_cell": {"a": 4.37, "b": 4.37, "gamma": 120.0}}}, "values": {"mean_surface_energy_J_per_m2": 1.07, "work_function_eV": [3.23, 4.97], "mean_tensile_surface_stress_averaged_over_directions_N_per_m": 0.8, "outer_atoms_move_out_from_slab_middle_A": [{"Gd": -0.06}, {"Te": 0.02}], "moment_within_spheres_of_topmost_atoms_μB": [{"Gd": 7.43}, {"Gd": 7.01}], "their_moment_within_spheres_in_the_crystal_μB": [{"Gd": 7.15}, {"Gd": 7.15}]}, "ground_state": {"method": "r²SCAN+rVV10", "program": "dft", "energy_above_hull_meV_per_atom": 40, "magnetic_order": "antiferromagnetic"}, "notes_on_the_results": {"notes": ["The slab is bare and stoichiometric. A learned potential (PET-OMat, with Tb for Gd) chose its cut and starting positions, from which r²SCAN+rVV10 relaxed it, with its middle held. A reconstruction may have been missed, and no other thickness was tried.", "Another cut of this face gives 1.12 J/m².", "Another cut of this face gives 1.01 J/m².", "The remaining notes are on the crystal's structure and ground state.", "The crystal lies 40 meV per atom above another structure of this formula, one from the Materials Project in space group P-6m2.", "In its magnetic order, a distortion strains the crystal by up to 0.3%, which is averaged out in the structure that is given.", "r²SCAN+rVV10 can choose the wrong magnetic order in a metal."]}, "run_times": {"this_property": ["The learned potential PET-OMat, first guess at the structure, which DFT may not use (4 atoms): 10 s on 4 vCPUs (AMD EPYC).", "The learned potential PET-OMat, screening and relaxations of candidate slabs, 3 runs (at most 96 atoms): from 25 s (1 face) to 34 s (8 faces) on 16 vCPUs (Intel Xeon), summing to 84 s.", "r²SCAN+rVV10 relaxation in a fixed cell, 6 runs (spin-polarised, cell with vacuum): from 21 s (8 atoms, 81 k-points, 5 steps) to 3.3 min (20 atoms, 25 k-points, 7 steps) on 16 vCPUs (AMD EPYC), summing to 7.8 min.", "r²SCAN+rVV10 single point, 10 runs (spin-polarised): from 16 s (4 atoms, 1,690 k-points) to 4.1 min (20 atoms, 64 k-points, cell with vacuum) on 16 vCPUs (AMD EPYC), summing to 11 min.", "Together these used 5.5 vCPU-hours.", "These runs were for 6 cuts of its faces together."]}}